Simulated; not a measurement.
{"formula": "AgSn2As3", "space_group": "Cc", "property": "Mössbauer parameters", "of": {"nucleus": "119Sn"}, "method": {"name": "r²SCAN+rVV10", "program": "dft", "known_error": "These runs use's own PAW data, which differ from the ground state's."}, "notes": ["The parameters are for atoms at rest. Velocities are for the γ ray of 23.87 keV. The splitting has the sign of eQVzz, for the excited level's tabulated quadrupole moment Q of −132 mb (Stone, IAEA, INDC(NDS)-0833, 2021). A site's number counts its element's sites in the structure's order.", "The isomer shift is against CaSnO₃ or SnO₂, from the density at the nucleus by a straight line that is fitted to the measured shifts of 27 sites. How well it ranks similar crystals hasn't been tested.", "Spin–orbit coupling is left out, which can move the gradients at and beside Sn. In our tests it moved some heavy elements' by next to nothing, and Bi's in Bi₂Se₃ by over half."], "caution": "The crystal's structure or ground state is in some doubt; see the notes after the results.", "values": {"sites": {"Sn1": {"isomer_shift_mm_per_s": 1.94, "quadrupole_splitting_mm_per_s": 0.59, "Vzz_1e21_V_per_m2": -7.14, "asymmetry": 0.15, "Vzz_axis": "towards a neighbouring As"}, "Sn2": {"isomer_shift_mm_per_s": 1.93, "quadrupole_splitting_mm_per_s": 0.67, "Vzz_1e21_V_per_m2": -8.0, "asymmetry": 0.15, "Vzz_axis": "towards a neighbouring As"}}, "mean_isomer_shift_mm_per_s": 1.93}, "structure": {"cell": {"a": 7.34, "b": 12.838, "c": 7.367, "beta": 108.94}, "sites": [["Ag", "4a", 0, 0.084, 0], ["Sn", "4a", 0.0039, 0.2505, 0.51], ["Sn", "4a", 0.0267, 0.4181, 0.012], ["As", "4a", 0.3727, 0.0805, 0.1315], ["As", "4a", 0.3876, 0.2508, 0.6277], ["As", "4a", 0.3981, 0.4192, 0.1368]], "relaxed_in": "r²SCAN+rVV10", "starting_structure": "a calculated one from the Alexandria database"}, "ground_state": {"method": "r²SCAN+rVV10", "program": "dft", "energy_above_hull_meV_per_atom": 39, "magnetic_order": "none"}, "notes_on_the_results": {"notes": ["By Löwdin's projections in the DFT code, Sn1's valence shell holds 1.35 s and 2.21 p electrons, of which the p orbital along the axis of Vzz holds 0.76 electrons, and the two across it 0.72 each on average; Sn2's valence shell holds 1.35 s and 2.21 p electrons, of which the p orbital along the axis of Vzz holds 0.76 electrons, and the two across it 0.73 each on average. These counts move charge from anions to cations, so they compare only between sites with like neighbours, and to about 0.03 electron. In our tests an imbalance of under 0.2 electron followed the gradient poorly. In a few test crystals an s electron was worth about +3.6 mm/s of shift, and a p electron −0.4.", "The remaining notes are on the crystal's structure and ground state.", "The ground state's bands, in r²SCAN+rVV10, touch or overlap only slightly, and that functional can close a real gap."]}, "run_times": {"this_property": ["r²SCAN+rVV10 single point with electric field gradients (12 atoms, 576 k-points): 72 s on 16 vCPUs (Intel Xeon).", "r²SCAN+rVV10 single point with electric field gradients on a coarser k-mesh as a check (12 atoms, 288 k-points): 91 s on 4 vCPUs (Intel Xeon).", "r²SCAN+rVV10 single point (12 atoms, 5×5×5 k-mesh): 25 s on 16 vCPUs (AMD EPYC).", "Together these used 32 vCPU-minutes."]}}